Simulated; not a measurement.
{"formula": "ZnS", "space_group": "P6_3mc", "property": "band gap's change with temperature", "method": {"name": "the non-adiabatic theory of Allen, Heine and Cardona, with r²SCAN's electrons and harmonic phonons from displaced atoms in a supercell, and a learned potential's thermal expansion", "program": "VASP 6.6.1, with our DFT code for the Born charges, the electronic permittivity and the expansion's effect on the gap; UPET 0.3.1 for the learned potentials; phonopy 4.13.0 to test the phonons; and our own scripts for the force constants, the longest polar waves, Fröhlich's estimate and the expansion", "known_error": "In our tests on tetrahedral group IV, III–V and II–VI semiconductors, 12 slopes near 300 K were typically 12% off measurement, mostly too gentle, and 15 zero-point shifts 40% off (most against the values in Miglio et al., arXiv:2011.12765), mostly too large in size, but other crystals may err far more: in LiH the method missed nearly all of the gap's measured fall from 0 to 300 K."}, "notes": ["Each shift, and each change of the cell, is from the static crystal, whose atoms are at rest. A band edge's shift is positive upward in energy. The edges' wave vectors are the ground state's, and a real or warm crystal may order its valleys otherwise. Excitons, spin–orbit coupling and the phonons' anharmonicity are left out.", "The thermal expansion is by the quasi-harmonic approximation to first order, in the learned potential PET-OMAD, on a structure that the potential relaxed and DFT didn't. Its strains are put on the cell that is given, and DFT gives their effect on the gap.", "Such potentials' expansions are typically 10 to 20% off measurement, and sometimes far more, and they often err on which axis expands more.", "The phonons were calculated in one supercell, of 108 atoms and with one wave vector for its electrons, and interpolated to a mesh of 20×20×4, with a correction for longer polar waves.", "A broadening of the levels by 20 meV leaves the polar phonons' part of the slope unsure by about 20%, and usually too steep.", "The interpolation has the atoms' dipoles but not their quadrupoles, which overstates the piezoelectric coupling to sound, and can steepen the gap's fall by a few hundredths of a meV/K.", "Fröhlich's binding, αħω, is what the field of the polar phonons alone would give a carrier at its band edge, and is only for comparison. Its mass is the square of the mean of √m over directions and over the edge's bands, a polar phonon's energy from the edge.", "The gap at 300 K is the ground state's gap plus the shift, so it has that gap's error.", "The remaining notes are on the crystal's structure and ground state.", "The gap in r²SCAN is typically 20 to 30% too narrow, by our tests."], "values": {"slope_at_300_K_meV_per_K": -0.5, "zero_point_shift_meV": -131, "shift_at_300_K_meV": -227, "change_from_0_to_300_K_meV": -96, "band_gap_at_300_K_in_r²SCAN_eV": 2.5, "by_vibrations_at_a_fixed_lattice": {"slope_at_300_K_meV_per_K": -0.41, "zero_point_shift_meV": -105, "shift_at_300_K_meV": -190}, "by_thermal_expansion": {"slope_at_300_K_meV_per_K": -0.09, "zero_point_shift_meV": -25, "shift_at_300_K_meV": -38}, "valence_edge_at_a_fixed_lattice": {"at": "Γ", "slope_at_300_K_meV_per_K": 0.16, "zero_point_shift_meV": 53, "shift_at_300_K_meV": 86}, "conduction_edge_at_a_fixed_lattice": {"at": "Γ", "slope_at_300_K_meV_per_K": -0.25, "zero_point_shift_meV": -52, "shift_at_300_K_meV": -104}, "frohlich_coupling": {"hole": 1.1, "electron": 0.53}, "frohlich_binding_meV": {"hole": 47, "electron": 22}, "frohlich_mass_m_e": {"hole": 0.86, "electron": 0.2}, "mean_electronic_permittivity": 5.4, "mean_static_permittivity": 8.5, "mean_polar_phonon_meV": 42, "mean_phonon_meV": 27, "rms_displacement_along_one_axis_pm": {"S": {"0 K": 4.9, "300 K": 9.1}, "Zn": {"0 K": 4.7, "300 K": 10.4}}, "volume_change_in_a_learned_potential_percent": {"0 K": 0.54, "300 K": 0.8}, "axes_change_at_300_K_in_a_learned_potential_percent": {"a": 0.25, "c": 0.29}}, "measured": ["Measured: band gap 3.84 eV (6H).", "Measured on ZnS (phase not stated): electronic permittivity 5.2.", "Measured on ZnS (zincblende, F-43m): electronic permittivity 5.14.", "Measured on ZnS (phase not stated): electronic permittivity 5.14 (298 K).", "Measured on ZnS (cubic, F-43m): static permittivity 8.2 (single crystal, free (constant stress)).", "Measured on ZnS (phase not stated): static permittivity 8 (impurity-activated phosphor, unexcited, approximate value).", "Measured on ZnS (cubic, F-43m): static permittivity 8.4."], "structure": {"cell": {"a": 3.81, "c": 18.689}, "sites": [["Zn", "2a", 0, 0, 0], ["Zn", "2b", "1/3", "2/3", 0.1668], ["Zn", "2b", "1/3", "2/3", 0.8332], ["S", "2a", 0, 0, 0.1251], ["S", "2b", "1/3", "2/3", 0.2916], ["S", "2b", "1/3", "2/3", 0.9581]], "relaxed_in": "r²SCAN", "starting_structure": "a calculated one from the Materials Project"}, "ground_state": {"method": "r²SCAN", "program": "our DFT code", "energy_above_hull_meV_per_atom": 0, "band_gap_eV": 2.73, "magnetic_order": "none"}, "notes_on_the_results": {"notes": ["A second learned potential, PET-MAD, gives its own expansion, likewise of a structure that it relaxed, which moves the gap by −25 meV at 0 K and −40 meV at 300 K, with a slope of −0.098 meV/K.", "Halving that mesh moves the shifts at 0 and 300 K by 19 and 12 meV, and the slope by 0.03 meV/K.", "In VASP's runs for the vibrations, the gap between the wave vectors of the ground state's edges is 2.73 eV before any shift."]}, "run_times": {"this_property": ["Our DFT code, r²SCAN single point, 8 runs (12 atoms): from 10 s (98 k-points) to 16 s (200 k-points) on 4 vCPUs (AMD EPYC), summing to 1.9 min.", "Our DFT code, r²SCAN DFPT permittivity and Born charges with their ground state (12 atoms, 98 k-points, further k-points of its own for the field's response): 18 s on 16 vCPUs (AMD EPYC).", "The learned potential PET-OMAD, relaxation, and quasi-harmonic phonons in supercells (12-atom unit cell): 77 s on 4 vCPUs (AMD EPYC).", "Our DFT code, r²SCAN single point with band energies, 7 runs (12 atoms, 72 k-points, bands at 24 k-points): 12 to 16 s each on 4 vCPUs (AMD EPYC), summing to 99 s.", "The learned potential PET-MAD, relaxation, and quasi-harmonic phonons in supercells (12-atom unit cell): 2.1 min on 4 vCPUs (AMD EPYC)."]}}